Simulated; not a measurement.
{"material": "amorphous Ge₆₁Si₃₉ oxide", "family": "optical oxide films and glasses", "design": {"base": "Ge", "second": "Si", "second_percent": 39, "third": null, "third_percent": 0, "fourth": null, "fourth_percent": 0}, "nominal_atomic_percent": {"Ge": 20.33, "O": 66.67, "Si": 13.0}, "method": "One cell of this glass, which learned potentials quenched from the melt and DFT then relaxed. One cell's values scatter about the glass's. Springs kept the hot anions from pairing. So fast a quench leaves more disorder than a real glass has, and the composition may really crystallise or unmix. VASP then calculated the cells in r²SCAN+rVV10 at one k-point, without spin. A cell counts as relaxed if no force is over 0.15 eV/Å. A learned potential proposes how the ions follow a strain or a field, and directions in which it slides are pinned. That can leave one cell's modulus a fifth too high. The moduli are Voigt's averages, an upper bound. Neighbours are counted within 1.32 times the cation's usual distance to its three nearest anions, and their means are over the cations. The mean bond length averages each kind of bond's median. The formation energy is from the elements' crystals and molecules, whose runs had their own cutoff and k-meshes, with no correction. The electrons' responses are plain r²SCAN's. The spectrum is of independent electrons on a finer mesh, with the empty bands raised by HSE06's shift. Tauc's line is fitted where α is 30,000 to 200,000 per cm, and no gap is given where it ends well below the cells' lowest transitions. The index is at 633 nm, from ε∞ in a finite field, with that spectrum's dispersion.", "check_against_measurements": {"summary": "Against measurements on dense films and bulk glasses of oxides and oxynitrides, this method's mean error, and its root-mean-square error in a change, were: density 1% low and 5% (45 cases); Young's modulus 18% low and 21% (29 cases); index 1% high and 3% (34 cases); dielectric constant κ 3% low and 37% (76 cases); Tauc gap 13% low and 23% (31 cases, and 1 with no value). Over amorphous materials of all sorts, they were 1% high and 2% for 50 bond lengths, and 1% high and 13% for 53 coordination numbers. No formation energy or thermal conductivity was compared.", "properties": {"density": {"bar": "met", "least_change_taken_as_resolved": "12%"}, "Young's modulus": {"bar": "missed, with an error in a change of 21% (23% among films), against a bar of 11% and 64% for predicting no change", "least_change_taken_as_resolved": "26%"}, "refractive index": {"bar": "missed, with an error in a change of 4.1% among films, against a bar of 3.5% and 19% for predicting no change", "least_change_taken_as_resolved": "7%"}, "dielectric constant κ": {"bar": "missed, with an error in a change of 37% (45% among films), against a bar of 15% and 90% for predicting no change", "least_change_taken_as_resolved": "57%"}, "Tauc gap": {"bar": "missed, with an error in a change of 23%, against a bar of 9% and 39% for predicting no change", "least_change_taken_as_resolved": "26%"}, "mean bond length": {"bar": "missed, with an error in a change of 2.7% among films, against a bar of 2% and 22% for predicting no change", "least_change_taken_as_resolved": "4%"}, "mean coordination number": {"bar": "missed, with an error in a change of 13% (15% among films), against a bar of 10% and 69% for predicting no change", "least_change_taken_as_resolved": "17%"}}}, "atoms_in_the_cell": {"Ge": 21, "O": 68, "Si": 13}, "density_g_per_cm3": 3.388, "youngs_modulus_gpa": 60.828, "mean_coordination": 4.059, "mean_bond_length_angstrom": 1.702, "formation_energy_ev_per_atom": -2.189, "bulk_modulus_gpa": 43.377, "shear_modulus_gpa": 24.019, "failures": [], "structure_from_the_learned_potential": {"cubic_cell_side_angstrom": 11.404, "positions_angstrom": {"Ge": [[3.564, 2.081, 5.664], [8.383, 5.734, 6.382], [8.589, 10.116, 9.194], [0.123, 3.662, 3.45], [7.4, 3.532, 1.32], [0.168, 5.556, 6.137], [4.399, 0.595, 3.043], [8.727, 3.223, 4.322], [2.752, 6.781, 2.019], [2.499, 2.649, 1.232], [4.324, 9.708, 0.864], [3.626, 5.181, 4.518], [8.343, 7.449, 3.872], [3.346, 9.775, 8.151], [1.742, 9.394, 11.107], [6.164, 5.449, 8.866], [4.303, 0.408, 10.202], [6.86, 8.05, 10.826], [3.844, 6.931, 7.17], [6.486, 1.294, 5.309], [0.195, 7.732, 4.075]], "O": [[7.999, 7.294, 5.616], [7.116, 11.336, 6.172], [10.444, 0.974, 0.59], [9.872, 9.81, 1.316], [8.346, 4.837, 4.859], [9.557, 11.13, 5.158], [0.913, 10.548, 0.724], [2.544, 6.756, 8.308], [0.53, 7.213, 5.726], [4.573, 10.333, 2.466], [10.622, 6.15, 0.422], [8.149, 9.112, 3.272], [10.393, 4.472, 2.414], [10.024, 5.502, 6.918], [10.04, 7.039, 3.564], [3.348, 0.852, 4.406], [11.041, 0.122, 2.918], [7.188, 6.555, 2.891], [2.954, 8.557, 0.855], [11.318, 9.395, 4.364], [5.112, 5.809, 7.526], [5.203, 2.015, 6.243], [0.725, 0.306, 5.278], [8.511, 4.63, 0.555], [7.794, 8.25, 0.866], [10.396, 2.668, 4.366], [2.531, 10.336, 6.716], [7.628, 5.236, 7.905], [5.312, 5.189, 4.067], [5.544, 0.351, 0.013], [0.528, 8.15, 10.957], [1.476, 1.905, 0.018], [4.601, 6.859, 2.04], [10.21, 10.664, 9.559], [6.324, 6.503, 10.266], [7.576, 10.931, 1.296], [10.874, 3.558, 0.03], [9.442, 0.886, 7.546], [1.925, 6.12, 0.617], [2.74, 5.3, 3.03], [7.683, 11.394, 10.029], [7.936, 8.566, 9.57], [8.657, 9.882, 7.461], [3.349, 6.586, 5.535], [1.443, 2.881, 2.623], [3.79, 1.59, 1.757], [2.415, 1.592, 6.854], [4.513, 10.972, 8.71], [7.993, 2.858, 2.802], [3.164, 3.713, 5.294], [1.514, 7.72, 2.924], [0.633, 4.833, 4.618], [3.281, 10.802, 11.272], [7.379, 2.106, 0.295], [2.158, 9.428, 9.383], [7.904, 2.27, 5.501], [4.404, 8.534, 7.528], [5.991, 1.027, 3.642], [6.001, 4.547, 1.598], [0.692, 5.728, 9.767], [5.45, 4.093, 9.749], [1.158, 4.766, 7.318], [5.438, 9.036, 11.114], [10.95, 1.818, 9.554], [3.486, 3.784, 0.304], [0.566, 0.117, 7.894], [2.87, 4.29, 9.191], [3.87, 2.0, 9.795]], "Si": [[10.623, 0.548, 8.627], [1.798, 5.362, 8.67], [0.623, 6.564, 11.151], [10.094, 4.7, 0.845], [5.769, 5.815, 2.626], [1.555, 0.228, 6.646], [8.329, 9.535, 1.708], [10.928, 11.034, 1.377], [11.286, 2.048, 11.113], [7.159, 0.517, 0.069], [8.706, 11.214, 6.525], [10.996, 10.946, 4.425], [3.943, 3.58, 10.147]]}}, "structure_relaxed_by_dft": {"cubic_cell_side_angstrom": 11.344, "positions_angstrom": {"Ge": [[3.544, 2.066, 5.642], [8.346, 5.704, 6.369], [8.581, 10.009, 9.163], [0.161, 3.681, 3.452], [7.365, 3.491, 1.317], [0.189, 5.574, 6.114], [4.41, 0.56, 3.05], [8.717, 3.221, 4.304], [2.741, 6.767, 1.938], [2.505, 2.629, 1.257], [4.328, 9.635, 0.859], [3.555, 5.132, 4.436], [8.298, 7.398, 3.875], [3.34, 9.703, 8.075], [1.735, 9.385, 11.042], [6.114, 5.385, 8.81], [4.258, 0.397, 10.133], [6.831, 7.974, 10.776], [3.82, 6.873, 7.09], [6.467, 1.321, 5.311], [0.206, 7.708, 4.053]], "O": [[7.945, 7.27, 5.622], [7.055, 11.283, 6.181], [10.354, 0.997, 0.56], [9.797, 9.769, 1.313], [8.311, 4.839, 4.822], [9.488, 11.069, 5.136], [0.898, 10.522, 0.743], [2.535, 6.743, 8.257], [0.503, 7.251, 5.736], [4.586, 10.237, 2.47], [10.534, 6.162, 0.431], [8.092, 9.069, 3.299], [10.332, 4.442, 2.412], [9.987, 5.461, 6.895], [9.992, 7.002, 3.552], [3.368, 0.777, 4.432], [10.928, 0.194, 2.897], [7.162, 6.492, 2.888], [2.943, 8.493, 0.852], [11.283, 9.387, 4.276], [5.069, 5.722, 7.45], [5.19, 2.1, 6.217], [0.713, 0.347, 5.243], [8.46, 4.599, 0.54], [7.715, 8.191, 0.906], [10.397, 2.7, 4.415], [2.521, 10.257, 6.635], [7.601, 5.194, 7.89], [5.261, 5.142, 4.05], [5.493, 0.319, 0.013], [0.498, 8.161, 10.892], [1.479, 1.883, 0.042], [4.597, 6.834, 2.012], [10.188, 10.596, 9.542], [6.234, 6.451, 10.206], [7.498, 10.869, 1.328], [10.857, 3.582, 0.027], [9.379, 0.863, 7.538], [1.894, 6.093, 0.545], [2.725, 5.242, 2.909], [7.64, 11.268, 9.99], [7.978, 8.44, 9.556], [8.628, 9.786, 7.425], [3.275, 6.53, 5.468], [1.439, 2.825, 2.643], [3.799, 1.568, 1.773], [2.416, 1.572, 6.853], [4.501, 10.911, 8.637], [8.004, 2.806, 2.78], [3.053, 3.645, 5.163], [1.523, 7.669, 2.905], [0.653, 4.936, 4.547], [3.247, 10.724, 11.221], [7.326, 2.08, 0.276], [2.151, 9.383, 9.312], [7.898, 2.277, 5.503], [4.413, 8.47, 7.445], [5.999, 1.033, 3.634], [5.962, 4.497, 1.594], [0.613, 5.756, 9.658], [5.42, 4.026, 9.693], [1.191, 4.736, 7.254], [5.409, 8.984, 11.004], [10.929, 1.827, 9.489], [3.492, 3.765, 0.339], [0.57, 0.079, 7.852], [2.826, 4.302, 9.198], [3.795, 1.984, 9.742]], "Si": [[10.583, 0.538, 8.594], [1.77, 5.358, 8.626], [0.577, 6.572, 11.058], [10.038, 4.7, 0.844], [5.737, 5.774, 2.614], [1.551, 0.216, 6.602], [8.263, 9.482, 1.733], [10.84, 11.006, 1.368], [11.239, 2.063, 11.051], [7.111, 0.489, 0.074], [8.647, 11.136, 6.509], [10.922, 10.926, 4.391], [3.908, 3.56, 10.113]]}}, "run_times": ["melt and quench on the learned potential PET-MAD-S 1.6 (with VASP's single points, to correct its pressure), 6 runs (99 to 102 atoms): 4,999 to 11,145 s each on 4 vCPUs (AMD EPYC, Intel Xeon).", "r²SCAN+rVV10 relaxation in VASP, 6 runs (99 to 102 atoms): 774 to 1,447 s each on 16 vCPUs (AMD EPYC, Intel Xeon).", "r²SCAN response to a field in VASP, 4 runs (99 to 102 atoms): 2,429 to 3,544 s each on 16 vCPUs (AMD EPYC).", "r²SCAN+rVV10 force constants in VASP, 4 runs (99 to 102 atoms): 1,358 to 2,864 s each on 16 vCPUs (AMD EPYC).", "r²SCAN+rVV10 elastic constants in VASP, 6 runs (99 to 102 atoms): 1,777 to 3,150 s each on 16 vCPUs (AMD EPYC).", "HSE06 levels in VASP, 4 runs (99 to 102 atoms): 210 to 480 s each on 16 vCPUs (AMD EPYC).", "r²SCAN optical spectrum in VASP, 4 runs (99 to 102 atoms): 868 to 1,106 s each on 16 vCPUs (AMD EPYC)."]}